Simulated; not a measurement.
{"formula": "Ca6Bi3P", "space_group": "C2/m", "property": "effective masses", "method": {"name": "r²SCAN+rVV10 without spin–orbit coupling or phonons, as the bare bands' conductivity masses, averaged over each edge's carriers at 300 K", "program": "The DFT code and BoltzTraP2 26.3.1", "known_error": "Without spin–orbit coupling, masses in compounds of Tl, Pb, Bi, Po or At can be far off, and in our tests on two lead chalcogenides were about four times the measured ones or more."}, "notes": ["A carrier's mass is the harmonic mean over directions.", "The distance to the next band is the least at one k-point, among the states within 0.1 eV of the edge.", "Spin–orbit coupling on its heavy atoms can change the masses markedly.", "The remaining notes are on the crystal's structure and ground state.", "Without spin–orbit coupling, the gap in r²SCAN+rVV10 of a compound of Pb, Bi or Po can be far wider than the real one, as it is in PbTe and Bi₂Te₃.", "With spin–orbit coupling a gap in r²SCAN+rVV10 is usually too narrow, so it needn't be nearer the real one than the gap without."], "values": {"electron_mass_mₑ": 0.17, "electron_masses_by_direction_mₑ": {"along b": 0.13, "at 4° from c": 0.17, "at 4° from the normal to the bc plane": 0.27}, "electron_density_of_states_mass_mₑ": 0.17, "effective_density_of_conduction_states_at_300_K_per_cm3": 1.7e+18, "conduction_bottom_at": "Γ", "distance_to_the_next_conduction_band_eV": 0.4, "hole_mass_mₑ": 2.4, "hole_masses_by_direction_mₑ": {"along b": 1.9, "at 4° from the normal to the bc plane": 2.1, "at 4° from c": 4.5}, "hole_density_of_states_mass_mₑ": 6.1, "effective_density_of_valence_states_at_300_K_per_cm3": 3.7e+20, "valence_top_at": "Γ", "distance_to_the_next_valence_band_eV": 0.0}, "structure": {"cell": {"a": 13.547, "b": 7.699, "c": 7.938, "beta": 123.04}, "sites": [["Ca", "4i", 0.2648, 0, 0.1439], ["Ca", "8j", 0.0772, 0.2543, 0.3416], ["Bi", "2a", 0, 0, 0], ["Bi", "4i", 0.2449, 0, 0.7258], ["P", "2d", 0, 0.5, 0.5]], "relaxed_in": "r²SCAN+rVV10", "starting_structure": "a calculated one from the Alexandria database"}, "ground_state": {"method": "r²SCAN+rVV10", "program": "dft", "energy_above_hull_meV_per_atom": 111, "magnetic_order": "none"}, "run_times": {"this_property": ["r²SCAN+rVV10 single point with band energies, 6 runs (10 atoms, 3×3×3 k-mesh): from 9 s (bands at 50 k-points) to 18 s (bands at 320 k-points) on 16 vCPUs (AMD EPYC), summing to 81 s.", "BoltzTraP2, band interpolation and Boltzmann transport (10 atoms, 7 bands, 630 irreducible k-points): 28 s on 4 vCPUs (Intel Xeon).", "Together these used 23 vCPU-minutes."]}}